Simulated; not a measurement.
{"formula": "Y3Rh5B2", "space_group": "P4/mbm", "property": "orbital make-up of the electronic states", "method": {"name": "r²SCAN, with Löwdin's projections of the states", "program": "our DFT code", "known_error": "In our tests on 61 crystals, our DFT code and VASP agreed within 0.05 eV on a centre and 1 point on a share nine times in ten, but another choice of orbitals often changes a share by 10 to 60% of itself, and typically moves a centre by 0.1 eV, or by 0.3 for an early metal's d and 0.7 for a metal's p."}, "notes": ["Our DFT code projects the states on free atoms' orbitals, made orthogonal by Löwdin's method, and our own script averages over energy, so counts and shares are approximate.", "A shell's centre is the mean energy of the middle 80% of its filled states, over all its element's atoms, and its marks are the means around their 10% and 90% points. Its count includes its share of the bonds, so a formally empty shell has one too.", "Energies are from the Fermi level, and states are counted down to −12 eV, or −17 for Y 4d and B 2p. A shell may have gaps between its marks, so its centre is a mean and needn't be a level. Weight in a distant band can pull a mark far out, and the centre too.", "Densities of states are of both spins, and are converged to about 5%, except beside narrow peaks and in dips. Those at the Fermi level are averaged over about 0.1 eV, so beside a steep edge they take in its tail.", "The rest of the states lies in shells that aren't named, such as most elements' outer s, or in no orbital, as between the atoms. Most metals' empty p shells aren't projected on, so their neighbours' counts and shares take in part of that weight.", "The d shell of Y is wide enough to take in part of the neighbours' states, so its weight in the filled states and at the Fermi level can be too high."], "structure": {"cell": {"a": 9.807, "c": 3.237}, "sites": [["Y", "2a", 0, 0, 0], ["Y", "4g", 0.1745, 0.6745, 0], ["Rh", "2c", 0, 0.5, 0.5], ["Rh", "8j", 0.0715, 0.2325, 0.5], ["B", "4g", 0.3799, 0.8799, 0]], "relaxed_in": "r²SCAN", "starting_structure": "a calculated one from the Alexandria database"}, "values": {"filled_shells": {"Y 4d": {"electrons_per_atom": 2.0, "centre_eV": -2.57, "lower_mark_eV": -5.2, "upper_mark_eV": -0.6}, "Rh 4d": {"electrons_per_atom": 8.3, "centre_eV": -2.81, "lower_mark_eV": -4.9, "upper_mark_eV": -1.3}, "B 2p": {"electrons_per_atom": 2.4, "centre_eV": -4.06, "lower_mark_eV": -5.6, "upper_mark_eV": -0.9}}, "states_at_the_fermi_level_per_eV_per_atom": 0.35, "mean_states_per_eV_per_atom_in_ranges_from_the_fermi_level": {"−1.5 to 0 eV": 0.59, "−0.3 to 0 eV": 0.4, "0 to 0.3 eV": 0.26, "0 to 1.5 eV": 0.46}, "shares_at_the_fermi_level_percent": {"Rh 4d": 39, "Y 4d": 27, "B 2p": 14, "the rest": 20}, "states_at_the_fermi_level_per_eV_per_atom_of_its_element": {"Y 4d": 0.32, "Rh 4d": 0.28, "B 2p": 0.24}}, "ground_state": {"method": "r²SCAN", "program": "our DFT code", "energy_above_hull_meV_per_atom": 10, "magnetic_order": "none"}, "notes_on_the_results": {"notes": ["Within 1.5 eV of the Fermi level the density of states, per eV and atom and averaged over about 0.1 eV, is highest (1.29) at the lower end of that range. Within 1.5 eV of the Fermi level it is lowest (0.22) at +0.30 eV."]}, "run_times": {"this_property": ["Our DFT code, r²SCAN single point with density of states (20 atoms, 176 k-points, 980-point k-mesh for the density of states): 86 s on 16 vCPUs (Intel Xeon)."]}}